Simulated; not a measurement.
{"formula": "MnRu2", "space_group": "Cmcm", "property": "Bader charges", "method": {"name": "r²SCAN, with Bader's analysis of the density", "program": "our DFT code", "known_error": "In our tests on over 100 crystals, our DFT code's and VASP's mean charges of an element differed by 0.01 e in the median, and by about 0.3 e at most, in perchlorates, where our DFT code's match a calculation with all the electrons."}, "notes": ["Sites are numbered by element in the order of the structure's list, and are given only where an element's atoms differ by 0.05 e or more.", "A Bader charge is not an oxidation state: in a salt it's usually smaller, and in an alloy it also counts how the atoms share the space.", "Our own script averages the atoms' charges, and gives any maximum of the density on a bond between two like atoms of a non-metal or metalloid to those atoms.", "Electrons between the atoms, as in an electride, count as an atom's unless the density has a maximum there.", "The remaining notes are on the crystal's structure and ground state.", "r²SCAN can give a metal moments that are too large, or that the real one lacks, and can choose the wrong order.", "r²SCAN's large moments on Mn made several metals' volumes over 5% too large in our tests."], "structure": {"cell": {"a": 2.737, "b": 13.789, "c": 4.274}, "sites": [["Mn", "4c", 0, 0.0581, 0.25], ["Ru", "4c", 0, 0.3898, 0.25], ["Ru", "4c", 0, 0.7243, 0.25]], "relaxed_in": "r²SCAN", "starting_structure": "a calculated one from the Alexandria database"}, "values": {"mean_charges_e": {"Mn": 0.57, "Ru": -0.28}, "charges_of_unlike_sites_e": {"Ru1": -0.43, "Ru2": -0.14}, "mean_basin_volumes_Å3": {"Mn": 10.7, "Ru": 14.8}}, "ground_state": {"method": "r²SCAN", "program": "our DFT code", "energy_above_hull_meV_per_atom": 35, "magnetic_order": "antiferromagnetic"}, "run_times": {"this_property": ["Our DFT code, r²SCAN single point with Bader charges (12 atoms, 540 k-points, spin-polarised): 54 s on 16 vCPUs (AMD EPYC)."]}}